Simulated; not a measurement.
{"formula": "Mg8Ag6Sn", "space_group": "R-3", "property": "relaxed structure and formation energy", "method": {"name": "r²SCAN", "program": "dft", "known_error": "On alloys and other crystals with few anions or none in our tests, it missed measured formation enthalpies by 0.05 eV per atom and volumes by 1.5% on average. Its competing phases and elements may have used any of our builds. Put on one zero, their energies agreed within 0.13 meV per atom in nine of ten, but about one magnetic run in fifty ended in another state."}, "notes": ["A learned potential took the relaxation's first steps, and DFT finished it. No distortion of lower symmetry was looked for, except any that an order of spins or orbitals brings, so the crystal may be unstable against one.", "The values with spin–orbit coupling rest on a further run, with no atom moved. All the others leave it out.", "The hull is built from a list of measured and predicted phases of these elements, in the same method. Most of those were relaxed by a learned potential and then loosely by DFT, which in a few left the potential's cell as it was.", "In our tests the cohesive energies of 22 transition metals missed by 0.4 eV per atom on average, and a compound carries its elements' errors in proportion.", "The states at the Fermi level are averaged over about 0.1 eV.", "A label such as Mg1 counts that element's sites, in the structure's order.", "The formation energy is relative to hcp Mg, fcc Ag and grey Sn.", "Our list of phases has no other structure of this formula, so none was compared.", "r²SCAN puts grey tin, the reference for Sn, about 0.1 eV per atom too far below white tin, the metal (against the real difference in Mehl et al., arXiv:2010.07168). So a metal's formation energy can be about 0.1 eV too high for each Sn atom, as our fit to measured intermetallics also finds, with a wide scatter. That changes its energy above the hull only where elemental Sn is a competing phase."], "values": {"formation_energy_eV_per_atom": -0.106, "energy_above_hull_meV_per_atom": 115, "cohesive_energy_eV_per_atom": 2.38, "band_gap_eV": 0.0, "states_at_fermi_level_per_eV_per_atom": 0.36, "unenhanced_sommerfeld_coefficient_mJ_per_K2_per_mol_of_atoms": 0.84, "density_g_per_cm3": 5.07, "volume_Å3_per_atom": 20.95, "magnetic_order": "none", "formation_energy_with_spin_orbit_eV_per_atom": -0.107, "band_gap_with_spin_orbit_eV": 0.0, "states_at_fermi_level_with_spin_orbit_per_eV_per_atom": 0.36, "dimensions_of_bonding": 3, "is_polar": false, "nearest_neighbours_Å": {"Mg–Ag": 2.77, "Ag–Sn": 2.86}, "neighbours": {"Mg1": "6 Ag (3 at 2.77 and 3 at 2.79 Å) and 6 Mg at 3.34 Å", "Mg2": "5 Ag at 2.82 to 2.92 Å, 5 Mg (3 at 3.16 and 2 at 3.34 Å) and 1 Sn at 3.31 Å", "Ag": "7 Mg at 2.77 to 2.92 Å, 1 Sn at 2.86 Å and 3 Ag (1 at 3.09 and 2 at 3.23 Å)", "Sn": "6 Ag at 2.86 Å and 6 Mg at 3.31 Å"}, "lowest_mixture_of_other_formulas": [{"formula": "MgAg", "space_group": "Pm-3m", "share_of_atoms": 0.8, "formation_energy_eV_per_atom": -0.211, "structure_is_from": "the Materials Project"}, {"formula": "Mg2Sn", "space_group": "Fm-3m", "share_of_atoms": 0.2, "formation_energy_eV_per_atom": -0.26, "structure_is_from": "the Materials Project"}], "energy_above_that_mixture_meV_per_atom": 115}, "structure": {"cell": {"a": 7.995, "c": 17.034}, "sites": [["Mg", "6c", 0, 0, 0.3324], ["Mg", "18f", 0.0019, 0.3376, 0.7836], ["Ag", "18f", 0.0007, 0.3409, 0.9489], ["Sn", "3a", 0, 0, 0]], "relaxed_in": "r²SCAN", "before_relaxation": {"source": "a calculated one from the Alexandria database", "space_group": "R-3", "cell": {"a": 8.027, "c": 17.281}, "sites": [["Mg", "6c", 0, 0, 0.3345], ["Mg", "18f", 0.0009, 0.3362, 0.784], ["Ag", "18f", 0.0015, 0.3422, 0.9483], ["Sn", "3a", 0, 0, 0]]}}, "notes_on_the_results": {"notes": ["No lower state came from starting with parallel spins."]}, "run_times": {"relaxation_and_ground_state": ["The learned potential PET-MAD, first guess at the structure, which DFT may not use (15 atoms): 13 s on 4 vCPUs (AMD EPYC).", "r²SCAN single point, 2 runs (15 atoms): 6 s (5×5×5 k-mesh, light settings) and 8 s (50 k-points, spin-polarised) on 4 vCPUs (AMD EPYC).", "r²SCAN single point, 3 runs (15 atoms): from 7 s (324 k-points) to 12 s (5×5×5 k-mesh, spin-polarised, light settings) on 16 vCPUs, summing to 31 s.", "r²SCAN relaxation, 2 runs (15 atoms): 7 s (5×5×5 k-mesh, 5 steps) and 10 s (324 k-points, 4 steps) on 16 vCPUs (AMD EPYC).", "r²SCAN single point with band energies (15 atoms, 162 k-points, bands at 135 k-points): 10 s on 16 vCPUs (AMD EPYC).", "r²SCAN single point with density of states (15 atoms, 4×4×4 k-mesh, 8×8×8 k-mesh for the density of states): 11 s on 16 vCPUs (Intel Xeon).", "r²SCAN+SOC single point with density of states (15 atoms, 4×4×4 k-mesh, 8×8×8 k-mesh for the density of states): 21 s on 16 vCPUs (AMD EPYC).", "Together these used 26 vCPU-minutes."]}}